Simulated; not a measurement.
{"step": "a step that breaks Ge95–Ge121 and O150–H195 and forms Ge95–Cl194, Ge121–O186, Ge121–H195 and Ge125–O167, which the search gave in place of Ge–Ge + HCl → Ge–Cl + H–Ge", "site": "a vacancy of O", "place": "0.6 Å into the amorphous GeO₂ from interface 1, Ge(001) under GeO₂", "stack": "GeO₂ on Ge(001)", "model": "The clean cell has 193 atoms and is 11.4 × 11.4 Å in the plane. It repeats 18 Å of Ge and 11 Å of amorphous GeO₂, with no vacuum. In the plane the Ge has r²SCAN's lattice constant (a = 5.677 Å). The film is one small, fully bonded network of about 3.6 g/cm³, which stands in for the glass. The channel's atoms with one, two and three bonds to O number 4, 4 and 0 at interface 1, and 1, 4 and 3 at interface 2. The cell is one of 48 networks that were annealed by switching bonds under a model of springs, with six H atoms on chosen sorts of site. The learned potential PET-MAD relaxed the lowest, and r²SCAN chose among eight for a low energy, a clean gap, a small field in the channel and a usual density. The cell was aged until 47 anneals and pushes with PET-MAD proposed nothing that r²SCAN put 0.01 eV lower. r²SCAN then relaxed its atoms and its period. A real interface has many local structures, and this is only one.", "method": "Plane-wave PAW DFT in our DFT code, with waves that fade out about a cutoff of 510 eV and end at 561, the one k-point (¼, ¼, ¼) and 0.01 eV of Gaussian smearing. A model of springs sketched routes for this step, with its possible partners and the sides from which they meet. PET-MAD and another learned potential followed those, and proposed 2 routes. The meta-GGA r²SCAN took a single point at each one's top, and relaxed the ends of each, with all atoms free in a fixed lattice. It ran a climbing-image nudged elastic band of five inner images on 2 of them, and the one with about the lowest top is given, with a preference for the named bonds and for low ends. The screened hybrid HSE06 then relaxed that route's ends and band again. The values in the double range-separated hybrid HISS are single points on HSE06's structures. The values in r²SCAN+rVV10 and the GGA RPBE are single points on r²SCAN's structures. The periodic images of each stage's fitted dipole are removed by this study's own model of layered dielectrics. Every functional's start, top and end were solved with a search for lower electronic states. This is one step at one site of one model, and another mechanism can be lower. The energies have no vibrations, tunnelling or temperature.", "known_errors": "Against 10 measured activation energies of H₂'s reaction with dangling bonds and of the H's loss, with zero-point terms, HSE06 was 0.35 eV off on average (16% of their size). That missed our marks, but beat predicting no change between like cases. The others' mean misses were: HISS 0.36 eV (17%), r²SCAN 0.39 eV (18%). At the Si and Ge of a channel, its barriers counted from H₂ in the gas were on average 0.33 eV too low (21%), and its energies to free an H atom 0.48 eV too high (18%). Some of the measured barriers count from H₂ dissolved in the oxide, which could move that first error by 0.1 eV (6%) either way. Those are all in Si, SiGe, SiC or SiO₂, and no other material's, passivant's or step's energy was checked. In 162 cases drawn at random, a wider search from another seed found a top over 0.1 eV lower in r²SCAN for 11, by up to 1.05 eV (65% of its barrier). In 124 cases, VASP's r²SCAN barrier on the same structures differed by 0.01 eV on average (0.9%). A site alone was relaxed once from the clean stack's structure, with no search for lower forms. ", "notes": ["The path was begun for the named step, so a more direct one between these ends can be much lower.", "In HSE06 and r²SCAN the step between the relaxed ends differs from its name, as O150–H195 also breaks, Cl194–H195 is parted at both ends, Ge121–O186 also forms and Ge125–O167 also forms.", "In HSE06 and r²SCAN an atom over 5 Å away moves by over 0.4 Å between the ends, so the energies may include a change in the stack itself."], "conventions": "The reaction energy is the end's less the start's. Each is this route's own local minimum, with the reactants or the products side by side, and their lowest form can lie well under it. Atoms keep their numbers in the clean stack, but for added ones and the site's own H, which follow those, and z runs across the layers. Each near atom is given in one periodic image, so a bond may cross the cell's edge. An IAO charge is an atom's charge in our DFT code's intrinsic atomic orbitals.", "bonds_in_HSE06": {"broken": ["Ge95–Ge121", "O150–H195"], "formed": ["Ge95–Cl194", "Ge121–O186", "Ge121–H195", "Ge125–O167"]}, "barrier_eV": {"HSE06": 0.59, "HISS": 0.66, "r²SCAN": 0.42, "r²SCAN+rVV10": 0.43, "RPBE": 0.42}, "reverse_barrier_eV": {"HSE06": 2.27, "HISS": 2.56, "r²SCAN": 2.13, "r²SCAN+rVV10": 2.1, "RPBE": 1.8}, "reaction_energy_eV": {"HSE06": -1.68, "HISS": -1.89, "r²SCAN": -1.71, "r²SCAN+rVV10": -1.67, "RPBE": -1.39}, "eV over the neutral site alone and HCl in the gas": {"start": {"HSE06": 1.0, "HISS": 1.05, "r²SCAN": 0.74, "r²SCAN+rVV10": 0.41, "RPBE": 1.49}, "top": {"HSE06": 1.59, "HISS": 1.71, "r²SCAN": 1.17, "r²SCAN+rVV10": 0.84, "RPBE": 1.91}, "end": {"HSE06": -0.68, "HISS": -0.85, "r²SCAN": -0.97, "r²SCAN+rVV10": -1.26, "RPBE": 0.11}}, "agreement_of_the_functionals": {"spread_of_the_barrier": "0.24 eV, or 41% of HSE06's barrier", "all_give_the_reaction_energy_one_sign": true}, "paths": {"HSE06": {"distance_along_it_angstrom": [0.0, 1.52, 2.52, 4.07, 5.79, 7.59, 9.49], "uncorrected_energy_eV": [0.0, 0.49, 0.41, 0.59, -0.77, -1.32, -1.68], "lengths_angstrom": {"Ge95–Ge121": [2.74, 2.8, 2.87, 3.48, 4.13, 4.72, 4.78], "Ge95–Cl194": [3.08, 3.29, 3.34, 3.27, 2.45, 2.21, 2.18], "Ge121–O186": [3.47, 3.42, 3.38, 3.23, 2.85, 2.06, 1.86], "Ge121–H195": [2.74, 2.29, 2.56, 1.86, 1.51, 1.53, 1.51], "Ge125–O167": [3.2, 3.18, 3.16, 2.97, 2.76, 1.99, 1.84], "O150–H195": [1.02, 2.37, 2.07, 2.87, 3.1, 3.59, 4.21], "Cl194–H195": [1.79, 1.29, 1.29, 1.5, 2.3, 2.52, 2.77]}}, "r²SCAN": {"distance_along_it_angstrom": [0.0, 1.32, 2.75, 4.01, 5.35, 6.72, 8.16], "uncorrected_energy_eV": [0.0, 0.37, 0.43, -0.51, -1.11, -1.55, -1.71], "lengths_angstrom": {"Ge95–Ge121": [2.79, 2.97, 3.54, 4.05, 4.45, 4.78, 4.76], "Ge95–Cl194": [3.1, 3.38, 3.28, 2.83, 2.27, 2.21, 2.2], "Ge121–O186": [3.41, 3.31, 3.16, 2.88, 2.47, 1.92, 1.87], "Ge121–H195": [2.74, 2.46, 1.87, 1.51, 1.51, 1.52, 1.51], "Ge125–O167": [3.14, 3.09, 2.87, 2.76, 2.28, 1.9, 1.85], "O150–H195": [1.04, 2.27, 2.85, 3.06, 3.35, 3.81, 4.23], "Cl194–H195": [1.77, 1.29, 1.49, 2.33, 2.38, 2.64, 2.8]}}}, "hydrogen's_vibrations_in_r²SCAN": {"moving_atoms_with_all_others_held": ["H195"], "harmonic_modes_per_cm": {"start": [874, 1333, 2324], "top": [382, 727, 871], "end": [616, 948, 2160]}, "note": "The top's unstable mode needs atoms that are held here, so it isn't among these, and the top's zero-point term keeps a mode too many.", "zero_point_energy_to_add_eV": {"barrier": {"H": -0.158, "D": -0.112}, "reverse_barrier": {"H": -0.108, "D": -0.077}, "reaction_energy": {"H": -0.05, "D": -0.035}}}, "rates": {"about": "Estimates as (kT/h) exp(−barrier/kT), with any zero-point term above, and with no entropy or tunnelling. They are for atoms that already lie as at that end, so the supply of a reactant isn't in them. A barrier under 0.15 eV has none, nor has a path with no top between its ends, or an end that is held or that lies over a dip. The isotope ratio is from the harmonic partition functions of the modes above. An error of 0.1 eV is a factor of 18 at 125 °C, and of 6 at 400 °C.", "forward at 125 °C": {"log10_per_second": {"HSE06": 7.5, "HISS": 6.6, "r²SCAN": 9.6, "r²SCAN+rVV10": 9.5, "RPBE": 9.6}, "spread_in_decades": 3.0, "rate_over_that_with_D_for_every_moving_H": 3.0}, "forward at 400 °C": {"log10_per_second": {"HSE06": 9.9, "HISS": 9.4, "r²SCAN": 11.2, "r²SCAN+rVV10": 11.1, "RPBE": 11.2}, "spread_in_decades": 1.8, "rate_over_that_with_D_for_every_moving_H": 1.6}, "reverse at 125 °C": {"log10_per_second": {"HSE06": -14.4, "HISS": -18.1, "r²SCAN": -12.7, "r²SCAN+rVV10": -12.3, "RPBE": -8.5}, "spread_in_decades": 9.6, "rate_over_that_with_D_for_every_moving_H": 2.1}, "reverse at 400 °C": {"log10_per_second": {"HSE06": -3.0, "HISS": -5.2, "r²SCAN": -2.0, "r²SCAN+rVV10": -1.8, "RPBE": 0.5}, "spread_in_decades": 5.7, "rate_over_that_with_D_for_every_moving_H": 1.4}}, "electrons_in_HSE06": {"gap of Ge, eV": 0.67, "start": {"iao_charges": {"Cl194": -0.44, "H195": 0.33, "Ge121": 1.2, "Ge95": 0.51}}, "top": {"iao_charges": {"Cl194": -0.3, "H195": 0.08, "Ge121": 1.15, "Ge95": 0.65}, "localised orbitals over the valence edge of Ge": [{"eV": 0.62, "spin": "both", "filling": 0.0, "largest_shares": {"Ge95": 0.25, "Ge84": 0.07, "Ge85": 0.07, "H195": 0.07}}]}, "end": {"iao_charges": {"Cl194": -0.29, "H195": -0.09, "Ge121": 1.36, "Ge95": 0.72}}}, "ends_in_HSE06": {"start": [{"atom": "Cl194", "bonds_angstrom": {}}, {"atom": "H195", "bonds_angstrom": {"O150": 1.024}}, {"atom": "Ge121", "bonds_angstrom": {"O183": 1.77, "O167": 1.78, "O185": 1.836, "Ge95": 2.742}, "bond_angles_degrees": [95.2, 98.4, 107.5, 109.2, 110.2, 134.1]}, {"atom": "Ge95", "bonds_angstrom": {"O170": 1.786, "Ge84": 2.482, "Ge85": 2.523, "Ge121": 2.742}, "bond_angles_degrees": [100.4, 103.0, 106.8, 107.3, 107.5, 128.4]}], "end": [{"atom": "Cl194", "bonds_angstrom": {"Ge95": 2.185}}, {"atom": "H195", "bonds_angstrom": {"Ge121": 1.509}}, {"atom": "Ge121", "bonds_angstrom": {"H195": 1.509, "O185": 1.77, "O183": 1.773, "O186": 1.859, "O167": 2.223}}, {"atom": "Ge95", "bonds_angstrom": {"O170": 1.767, "Cl194": 2.185, "Ge85": 2.398, "Ge84": 2.411}, "bond_angles_degrees": [99.7, 103.3, 107.5, 108.4, 112.3, 125.1]}]}, "near_atoms_in_HSE06_angstrom": {"start": {"H195": [1.12, 1.26, -0.5], "Cl194": [1.41, -0.51, -0.46], "Ge121": [-1.02, 0.68, 1.12], "Ge95": [-1.59, -0.73, -1.16], "O185": [0.53, 1.14, 1.99], "O164": [-0.6, -2.45, 1.23], "O150": [1.26, 2.25, -0.3], "O167": [-1.71, -0.22, 2.49], "Ge122": [1.88, 2.03, 1.42], "O183": [-1.76, 2.28, 1.05], "Ge85": [0.0, -2.01, -2.65], "Ge119": [-1.82, -1.96, 2.41], "O170": [-2.81, -1.96, -0.74], "Ge127": [0.95, -3.26, 1.49], "Ge96": [2.05, 2.73, -1.97], "O156": [3.41, 1.2, 1.24], "O187": [2.32, -2.28, 1.92], "Ge88": [3.01, 0.67, -2.87], "Ge84": [-2.92, 0.75, -2.64], "Ge94": [1.72, -3.38, -1.58], "O165": [3.27, -2.58, -1.36], "Ge97": [-2.58, 3.42, -0.03], "O144": [-3.48, -2.26, 2.05], "Ge91": [4.12, -1.03, -1.46], "H99": [4.54, -0.64, -0.06], "Ge92": [-4.37, 2.15, -1.09], "O186": [-1.55, 2.08, 4.25], "O145": [-5.25, 1.23, 0.23], "Ge90": [-3.89, -3.22, -1.4], "Ge125": [-1.1, 0.86, 5.44], "Ge77": [-1.32, -3.5, -4.16], "Ge76": [-4.18, -0.66, -4.24], "Ge124": [-2.8, 3.16, 4.86]}, "top, those over 0.1 Å from the start": {"H195": [0.0, 0.0, 0.0], "Ge121": [-0.9, 0.92, 1.35], "Ge95": [-1.67, -0.89, -1.51], "O185": [0.63, 1.39, 2.2], "O164": [-0.49, -2.31, 1.27], "O150": [1.16, 2.63, -0.15], "O167": [-1.58, -0.11, 2.66], "Ge122": [1.9, 2.22, 1.38], "O183": [-1.86, 2.41, 1.28], "Ge85": [0.06, -2.13, -2.77], "Ge119": [-1.73, -1.83, 2.43], "O170": [-2.8, -2.08, -0.93], "Ge96": [1.95, 2.67, -1.74], "O156": [3.4, 1.32, 1.07], "O187": [2.47, -2.33, 1.81], "Ge88": [2.95, 0.67, -2.75], "Ge84": [-3.0, 0.82, -2.68], "Ge97": [-2.58, 3.47, 0.07], "O144": [-3.34, -2.1, 1.87], "Ge90": [-3.97, -3.33, -1.44], "Ge77": [-1.38, -3.59, -4.18]}, "end, those over 0.1 Å from the start": {"H195": [-2.14, 0.69, 1.52], "Cl194": [-0.28, 0.21, -0.49], "Ge121": [-1.18, 1.61, 2.25], "Ge95": [-1.63, -0.91, -1.79], "O185": [0.58, 1.59, 2.38], "O164": [-0.13, -2.07, 1.59], "O150": [1.17, 2.74, -0.07], "O167": [-1.11, -0.26, 3.45], "Ge122": [1.86, 2.32, 1.46], "O183": [-1.54, 3.15, 1.44], "Ge85": [-0.02, -2.21, -3.01], "Ge119": [-1.4, -1.84, 2.77], "O170": [-2.67, -2.02, -0.89], "Ge127": [1.22, -3.2, 1.52], "Ge96": [1.9, 2.74, -1.69], "O156": [3.27, 1.29, 1.16], "O187": [2.82, -2.55, 1.7], "Ge88": [2.87, 0.74, -2.75], "Ge84": [-3.04, 0.8, -2.74], "Ge94": [1.6, -3.37, -1.6], "O165": [2.68, -2.08, -1.13], "Ge97": [-2.58, 3.66, 0.12], "O144": [-2.99, -1.92, 2.06], "Ge91": [4.01, -0.97, -1.43], "Ge92": [-4.3, 2.15, -0.95], "O186": [-1.63, 2.01, 4.0], "Ge125": [-1.1, 0.44, 5.15], "Ge77": [-1.48, -3.62, -4.33], "Ge76": [-4.35, -0.66, -4.24]}}, "other_routes_in_r²SCAN": ["Its top lies 0.04 eV over the given one's, and in it O187–H195 also breaks, Cl194–H195 doesn't change as named, Ge121–O186 also forms and Ge125–O167 also forms."], "run_times": ["r²SCAN relaxation in our DFT code (193 atoms): 119 s on 16 vCPUs (AMD EPYC).", "r²SCAN single point with a search for lower states in our DFT code, 5 runs (192 to 194 atoms): 159 to 287 s each on 16 vCPUs (AMD EPYC).", "sketches of the reaction's routes from a model of springs: 4 s on 2 vCPUs (AMD EPYC).", "searches for saddles and their ends with a learned potential, and not DFT (194 atoms): 37 s on one shared H100.", "r²SCAN single point in our DFT code, 2 runs (194 atoms): 67 to 131 s each on 16 vCPUs (Intel Xeon).", "r²SCAN relaxation of a reaction's end in our DFT code, 5 runs (192 to 194 atoms): 162 to 370 s each on 16 vCPUs (AMD EPYC, Intel Xeon, Intel Xeon Platinum 8488C).", "search of the reaction's routes with the learned potential PET-MAD (194 atoms): 689 s on 16 vCPUs (AMD EPYC).", "r²SCAN elastic band in our DFT code, 2 runs (194 atoms): 616 to 905 s each on 32 vCPUs (AMD EPYC).", "HSE06 relaxation in our DFT code (193 atoms): 317 s on 32 vCPUs (AMD EPYC).", "HSE06 single point with a search for lower states in our DFT code (193 atoms): 48 s on one H200.", "HSE06 relaxation of a reaction's end in our DFT code, 2 runs (194 atoms): 249 to 264 s each on 32 vCPUs (AMD EPYC).", "HSE06 elastic band in our DFT code (194 atoms): 5,016 s on 32 vCPUs (AMD EPYC).", "HSE06 single point with a search for lower states in our DFT code, 3 runs (194 atoms): 750 to 2,166 s each on 32 vCPUs (AMD EPYC, Intel Xeon).", "HSE06 relaxation of a reaction's end in our DFT code (192 atoms): 19 s on one H100.", "HSE06 single point with a search for lower states in our DFT code (192 atoms): 43 s on one H100.", "HISS single point with a search for lower states in our DFT code, 3 runs (194 atoms): 965 to 1,796 s each on 32 vCPUs (AMD EPYC, Intel Xeon).", "HISS single point with a search for lower states in our DFT code (193 atoms): 60 s on one H200.", "HISS single point with a search for lower states in our DFT code (192 atoms): 57 s on one H100.", "RPBE single point with a search for lower states in our DFT code, 5 runs (192 to 194 atoms): 119 to 150 s each on 16 vCPUs (AMD EPYC).", "r²SCAN+rVV10 single point with a search for lower states in our DFT code, 5 runs (192 to 194 atoms): 144 to 635 s each on 16 vCPUs (AMD EPYC, AMD EPYC 9755, Intel Xeon).", "r²SCAN displacements of hydrogen in our DFT code, 3 runs (194 atoms): 248 to 551 s each on 16 vCPUs (Intel Xeon)."]}